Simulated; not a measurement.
{"conductor": "TaN (rock salt)", "space_group": "Fm-3m (225)", "shape": "a free-standing wire along [110]", "atoms_in_the_bare_cut's_repeat": "Ta4N4", "nominal_diameter_nm_at_r²SCAN's_lattice": 0.59, "series": ["The wires of TaN (rock salt) along [110]"], "about": "The ballistic conductance counts the channels that are open along the current, with the atoms at rest. It's the most that this perfect periodic structure could pass, with ideal contacts, and isn't a resistivity: a real line conducts far less once it's longer than a mean free path, and roughness can scatter its surface's states most.", "method": "Plane-wave PAW DFT in VASP, in r²SCAN, PBEsol and RPBE, at 450 eV, with the datasets N and Ta_pv, about 11 Å of vacuum and no dipole correction. The structure is r²SCAN's, and in PBEsol and RPBE it's scaled evenly to that method's own bulk volume, without being relaxed again. The self-consistent run, which gives the work function, has a Gaussian smearing of 0.06 eV, and k-points that span 60 Å or more. In its fixed potential we took the bands and their slopes at 75 k-points in r²SCAN, on a mesh that is 10 times as fine near the Fermi level. Our own script then continued each level linearly across its cell of that mesh, found the chemical potential at 300 K, and averaged the number of open channels over the electrons' energies. The bulk's values are calculated likewise, along the same direction. The nominal diameter and cross-section are those of a cylinder that holds the conductor's atoms at the bulk's mean volume for an atom. The excess energy is at 0 K, over as much of the bulk crystal as its atoms make. 1 fΩ m² is 10⁻¹⁵ Ω m², and one quantum is 77.5 µS.", "structure_found_by": "Of the round cuts of about this diameter through the crystal, we took the one that breaks the fewest bonds for its girth and keeps near the formula, by a count of bonds and not by DFT. It keeps r²SCAN's bulk lattice along its axis, in the shortest repeat. PBEsol relaxed all its atoms, both as cut and from a shaken start with no symmetry. The shaken one ended no lower, to within 5 meV, so r²SCAN then relaxed the other. Longer repeats and other packings weren't searched, so it needn't be the lowest form, and a real wire might reconstruct or break up. r²SCAN's relaxation has 0.1 eV of smearing, and k-points that span 80 Å or more. With those it also tried a start with parallel moments and one with mixed signs. The cell is 0.236 eV lower with moments, so it was relaxed again with them, and the other methods start from those. Each method's final run also started from larger moments, whose state is taken, with no further relaxation, if it's over 3 meV lower. r²SCAN was also searched again with its final run's settings, from parallel and mixed moments, and the lowest settled state is taken if it's over 3 meV lower, in that method alone and with no further relaxation. Another magnetic order may be lower still.", "tests": "Our sums gave free electrons' exact conductance within 1% in one, two and three dimensions, but they can miscount at a node or a small gap, usually upwards, unless the mesh there is very fine. Several metals' bulk conductances are within about 1% of those that a second code, our DFT code, gave by another method, and CoSi's and CuAl2's within 3%. A finer mesh moved most tested bulks' by at most about 1%. In six wires, of Cu, Ru, Mo, NiAl, CoSi and NbAs, a cutoff of 600 eV, 5 Å more vacuum or denser k-points in the self-consistent run moved r²SCAN's conductance by at most 1.3%, its excess energy by 0.2% and its work function by 0.09 eV (2%). Two other settings matter more. ", "lab_check": "The conductance hasn't been checked against measurements. The work functions missed our check, on 24 clean faces of ten elements, in films of 1.5 nm or more, against Derry, Kern and Worth's recommended values (as arXiv:1902.07811 quotes them). On average r²SCAN's were 0.28 eV (5.9%) off, PBEsol's 0.20 eV (4.2%) and RPBE's 0.41 eV (8.7%), mostly too low, where our mark was 5%. Their changes between faces were 38 to 43% off, against a mark of 35%, though about 89% had the right sign.", "doubts": ["Some of these results are doubtful; see the notes after them."], "results": {"r²SCAN": {"ballistic_conductance_along": {"[110]": {"in_quanta_of_2e2_over_h": 2.0, "per_area_of_the_cross_section_per_fOhm_m2": 0.566, "the_bulk's_per_fOhm_m2": 1.65, "over_the_bulk's": 0.344, "quanta_with_the_chemical_potential_shifted_by_eV": {"-0.1": 2.01, "+0.1": 2.0, "+0.2": 2.0}, "percent_in_the_up_spin": 50, "conductivity_over_the_bulk's_if_all_states_had_one_lifetime": 0.237}}, "density_of_states_at_the_chemical_potential_per_eV_and_atom_of_the_conductor": 0.148, "the_bulk's_density_of_states": 0.388, "work_function_eV": 3.92, "excess_energy_eV_per_atom": 0.885, "excess_energy_per_nominal_surface_J_m2": 1.97, "moments_in_the_atoms'_spheres_muB": {"sum": 0.0}}, "PBEsol": {"lengths_scaled_by": 0.9947, "ballistic_conductance_along": {"[110]": {"in_quanta_of_2e2_over_h": 2.02, "per_area_of_the_cross_section_per_fOhm_m2": 0.578, "the_bulk's_per_fOhm_m2": 1.67, "over_the_bulk's": 0.347, "quanta_with_the_chemical_potential_shifted_by_eV": {"-0.2": 3.88, "-0.1": 2.63, "+0.1": 2.0, "+0.2": 2.01}, "percent_in_the_up_spin": 50, "conductivity_over_the_bulk's_if_all_states_had_one_lifetime": 0.199}}, "density_of_states_at_the_chemical_potential_per_eV_and_atom_of_the_conductor": 0.189, "the_bulk's_density_of_states": 0.391, "work_function_eV": 4.0, "excess_energy_eV_per_atom": 1.021, "excess_energy_per_nominal_surface_J_m2": 2.29, "moments_in_the_atoms'_spheres_muB": {"least": -0.29, "most": 0.29, "sum": 0.0}}, "RPBE": {"lengths_scaled_by": 1.0086, "ballistic_conductance_along": {"[110]": {"in_quanta_of_2e2_over_h": 2.0, "per_area_of_the_cross_section_per_fOhm_m2": 0.557, "the_bulk's_per_fOhm_m2": 1.62, "over_the_bulk's": 0.345, "quanta_with_the_chemical_potential_shifted_by_eV": {"-0.2": 3.16, "-0.1": 2.08, "+0.1": 2.0, "+0.2": 2.02}, "percent_in_the_up_spin": 50, "conductivity_over_the_bulk's_if_all_states_had_one_lifetime": 0.216}}, "density_of_states_at_the_chemical_potential_per_eV_and_atom_of_the_conductor": 0.176, "the_bulk's_density_of_states": 0.413, "work_function_eV": 3.85, "excess_energy_eV_per_atom": 0.724, "excess_energy_per_nominal_surface_J_m2": 1.58, "moments_in_the_atoms'_spheres_muB": {"least": -0.29, "most": 0.29, "sum": 0.0}}, "PBEsol+SOC": {"no_result": "It's magnetic in PBEsol, and we added spin–orbit coupling only where there are no moments."}}, "agreement_on_the_conductance_per_area": {"[110]": {"range_across_methods_as_percent_of_their_mean": 4, "it_is": "below the bulk's in every method"}}, "inside_the_wire": {"about": "In r²SCAN. The shares of the conductance along [110] weigh each state by its projections on the atoms' spheres, which favour d orbitals.", "a_bond_joins_atoms_of_the_ideal_cut_within_A": 2.64, "percent_of_the_bulk's_bonds_lost": 33, "mean_change_in_a_bond's_length_percent": -3.0, "widest_distance_across_between_nuclei_A": 4.8, "percent_of_atoms_that_lost_a_bond": 100, "percent_of_the_conductance_on_those": 100}, "structure_in_r²SCAN": {"repeat_A": [[3.111, 0.0, 0.0]], "currents'_directions": {"[110]": [1.0, 0.0, 0.0]}, "atoms_A": [["N", 1.555, 2.451, 6.921], ["Ta", 0.0, 3.646, 5.944], ["Ta", 1.556, 4.454, 8.086], ["N", 0.0, 5.649, 7.109], ["Ta", 0.0, 2.031, 8.273], ["N", 1.555, 4.51, 4.733], ["N", 0.001, 3.59, 9.297], ["Ta", 1.556, 6.069, 5.757]]}, "notes_on_the_results": {"doubts": ["Ideal rock-salt TaN, our reference, is unstable: the interior of its thicker (100) and (110) films relaxed away from it. Such a distortion may be part of this wire's differences from the bulk.", "It has moments in r²SCAN, unlike the bulk in these runs. r²SCAN tends to overestimate a metal's moments, so they may be too large or spurious."]}, "run_times": ["r²SCAN relaxation of a bulk crystal, in VASP, 2 runs (2 atoms): 19 to 34 s each on 16 vCPUs (AMD EPYC, Intel Xeon).", "r²SCAN bands of a bulk crystal, in VASP (2 atoms): 285 s on 16 vCPUs (Intel Xeon).", "PBEsol relaxation of a bulk crystal, in VASP, 2 runs (2 atoms): 20 to 42 s each on 16 vCPUs (AMD EPYC, Intel Xeon).", "PBEsol bands of a bulk crystal, in VASP (2 atoms): 101 s on 16 vCPUs (Intel Xeon).", "RPBE relaxation of a bulk crystal, in VASP, 2 runs (2 atoms): 15 to 23 s each on 16 vCPUs (AMD EPYC).", "RPBE bands of a bulk crystal, in VASP (2 atoms): 81 s on 16 vCPUs (AMD EPYC).", "PBEsol bands with spin–orbit coupling of a bulk crystal, in VASP (2 atoms): 402 s on 16 vCPUs (Intel Xeon).", "PBEsol relaxation of a wire, in VASP, 2 runs (8 atoms): 89 to 200 s each on 16 vCPUs (AMD EPYC).", "r²SCAN relaxation of a wire, in VASP, 2 runs (8 atoms): 474 to 479 s each on 16 vCPUs (Intel Xeon).", "r²SCAN single point of a wire, in VASP, 5 runs (8 atoms): 162 to 270 s each on 16 vCPUs (AMD EPYC).", "r²SCAN bands of a wire, in VASP (8 atoms): 702 s on 16 vCPUs (AMD EPYC).", "r²SCAN single point of a bulk crystal, in VASP (2 atoms): 107 s on 16 vCPUs (AMD EPYC).", "PBEsol bands of a wire, in VASP (8 atoms): 429 s on 16 vCPUs (AMD EPYC).", "PBEsol single point of a wire, in VASP (8 atoms): 65 s on 16 vCPUs (AMD EPYC).", "PBEsol single point of a bulk crystal, in VASP (2 atoms): 21 s on 16 vCPUs (Intel Xeon).", "RPBE bands of a wire, in VASP (8 atoms): 474 s on 16 vCPUs (Intel Xeon).", "RPBE single point of a wire, in VASP (8 atoms): 132 s on 16 vCPUs (AMD EPYC).", "RPBE single point of a bulk crystal, in VASP (2 atoms): 19 s on 16 vCPUs (AMD EPYC)."]}